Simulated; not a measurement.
{"fragment": "H2", "formula": "H2", "covered_by": "(EtCp)*, 4 in the cell, or 2.3 a nm²", "abbreviations": {"EtCp": "ethylcyclopentadienyl, C7H9"}, "face": "Mo(110)", "about": "Part of a network of reactions for the thermal atomic layer deposition of Mo on itself. The slab was cut from the crystal at rev-vdW-DF2's lattice (a = 3.149 Å), and is 6.7 Å thick, with its lowest 50% of atoms held. In rev-vdW-DF2's tests of this slab with Cl, CO and an adatom, a finer k-mesh than the energies' moved an energy of adsorption by up to 0.03 eV (1.5%), a wider cell (where the site was the same) by 0.02 eV (0.8%), and more held layers by 0.02 eV (0.9%), where the percentages are of those energies' mean size. ", "method": "Plane-wave PAW DFT in our DFT code. rev-vdW-DF2 made the structures and vibrations, from starts that learned potentials proposed, and r²SCAN+rVV10, optB88-vdW and RPBE are single points on those structures. optB88-vdW is close kin to rev-vdW-DF2, so their agreement shows little. RPBE has no dispersion, so it binds large fragments too weakly, to the slab and to each other. A star marks what is adsorbed. Energies are electronic, with no zero-point energy unless they say so. PET-MAD ran with D3 dispersion. The slab is Mo100, with its lowest 50 atoms held, in a cell of 1.75 nm² by 25 Å, with a dipole correction. Its k-mesh is 2×2 shifted for structures and 3×3 for energies, which are extrapolated from a Gaussian smearing of 0.2 eV. Each energy had a search for lower electronic states. rev-vdW-DF2's also tested for a magnet, and the other methods have spin only where it found one. In a bond or a structure the slab's atoms are marked (s) and the layer's (l), and z is from the slab's highest atom under the layer alone. Atoms count as bonded within 1.22 times the sum of their covalent radii plus 0.1 Å, and hollows of different stacking aren't told apart. Wavenumbers are with the slab held still, so by the reduced mass the stretch of a bond to one of its atoms is too low, by up to about half where that atom is much the lighter. The layer is held still too, so the stretch of a heavy atom's bond to one of its light atoms can be several times too low. The layer's copies are spectators, and whatever the equation names is added to them. Every structure has that same count, which stay whole on the slab but are arranged anew, and its energy is taken against the layer alone, as its own search arranged it, which needn't be the lowest way. What is added can squeeze the spectators into the rest of a small cell, which can cost more than on a wide face at this coverage. Only a metal atom that is added, bare or in a complex, may bond to spectators, and not if one of its ligands is their like. Any other bond to one counts as another species, and so as another step. Whether such a layer would form, or last at a process's temperature, isn't tested here.", "the_layer_alone_in_rev-vdW-DF2": {"copies_by_their_bonds": {"C to 1 Mo; C to 2 Mo (×4)": 3, "C to 1 Mo (×2); C to 2 Mo; C to 3 Mo (×2)": 1}}, "known_errors": ["Against 9 binding energies of H, O and small molecules on Ru, Rh and Ir, derived from measurements, the mean absolute error was 0.33 eV (29% of the mean size) in rev-vdW-DF2, 0.49 (43%) in r²SCAN+rVV10, 0.33 (29%) in optB88-vdW and 0.29 (25%) in RPBE. In rev-vdW-DF2, all of them were too strong. RPBE's error is mostly that of NH₃ and two alkanes, which it binds too weakly or not at all. In rev-vdW-DF2, 7 differences between them of over 0.2 eV (0.61 on average) were 25% off, and 100% had the right sign. So rev-vdW-DF2 missed our pass mark (0.2 eV and 25%, with differences under 50% off and 85% right in sign). Trends between faces are barely tested. No measured case had a halogen, a precursor or a large ligand, or was on Mo or a compound.", "That check is of clean faces. Among spectators only two values were checked, water's binding among O on Ru and CO's barrier to burning among O on Rh (with 0.44 of a layer, against the measured 0.5), and the mean absolute error was 0.18 eV (20% of the mean size) in rev-vdW-DF2, 0.33 (37%) in r²SCAN+rVV10, 0.18 (21%) in optB88-vdW and 0.27 (30%) in RPBE. These are too few for a pass.", "A lower arrangement may exist. A fragment that is no step's reactant has seldom had such a start.", "Of 161 random states and tops on covered faces, a search twice as long from another seed found one lower by over 0.1 eV for 29 (18%), by 1.12 eV at most, and only a higher one for 25. It found one for 1 of the 2 that had none.", "In 14 random cases with no spin in the narrower cells, VASP's r²SCAN+rVV10 gave the saddles' heights over their two ends within 0.008 eV of this program's on average (1.0% of their mean size), and 0.04 eV at worst."], "search": "The learned potential PET-MAD relaxed 56 starts, and then 32 changes to the lowest. The starts brought the free molecule down onto the layer or into a hole in it, or took its poses from the clean face, so a lower form may lie behind a barrier. Some were set aside, as it broke up (8 starts). Another learned potential relaxed the lowest again. DFT relaxed 5 of the proposed structures. The given state is from one that was taken from the path of a step.", "reaction": "H2(g) → H2*", "its_energy_eV": {"covered": {"rev-vdW-DF2": -0.16, "r²SCAN+rVV10": -0.29, "optB88-vdW": -0.1, "RPBE": 0.27, "range": "0.56 eV, 273% of their mean size (0.19 eV without RPBE)", "signs": "differ, but only by RPBE's"}, "clean": {"rev-vdW-DF2": -0.4, "r²SCAN+rVV10": -0.49, "optB88-vdW": -0.35, "RPBE": -0.21}}, "rise_from_the_clean_face_eV": {"rev-vdW-DF2": 0.24, "r²SCAN+rVV10": 0.2, "optB88-vdW": 0.25, "RPBE": 0.48, "range": "0.28 eV, 96% of their mean size (0.05 eV without RPBE)", "signs": "agree"}, "entrance": "PET-MAD pressed the molecule through the layer onto the slab and lifted it off in several ways, and DFT relaxed only the highest point of the lowest one or two, with the height of its centre held and springs that keep its bonds from stretching far, which can raise it. A point whose layer then moved by over 0.8 Å is passed over, so the easiest way in may be lower. It lay 6.4 Å from the slab, and at -0.03 eV against the free molecule in rev-vdW-DF2. So no clear barrier over the gas was seen, but the potential may hide one further in. The layer moved by up to 0.3 Å in that relaxation, so a point further in may lie higher.", "in_rev-vdW-DF2": {"bonded": "H to 1 Mo (×2)", "bonded_on_the_clean_face": "H to 1 Mo (×2)", "bonds_to_the_slab_Å": {"H1–Mo(s)": [1.87], "H2–Mo(s)": [1.85]}, "own_bonds_Å": {"H1–H2": 0.89}, "bader_charge_e": -0.19, "bader_charges_e": {"H1": -0.11, "H2": -0.08}, "work_function_eV": {"the_layer_alone": 3.34, "with_it": 3.33}, "wavenumbers_cm-1": "228 446 507 908 1617 2333", "to_the_nearest_spectators_Å": ["H2–H(l) 2.07", "H2–H(l) 2.18", "H1–H(l) 2.27"], "structure_Å": "H1 0.00 0.00 1.69; H2 -0.85 0.25 1.59; Mo(s) -0.29 -0.07 -0.15; H(l) -2.61 0.04 2.65; H(l) -0.03 2.03 2.55; H(l) 1.91 -0.98 2.45"}, "notes": ["Some of the clean face's values are from a cell of another width."], "doubts": ["Some of these results are doubtful; see the notes after them."], "notes_on_the_results": {"doubts": ["In rev-vdW-DF2 3 of 5 starts of H2* didn't stay as they were. The lowest of those became 2 H*, 1.19 eV below the given state, which may be short-lived.", "On PET-MAD 8 of 56 starts of H2* broke up, so it may split where it reaches the slab, as most of those starts put it in a ready hole in the layer. Its state is only the lowest that stayed whole.", "On PET-MAD 17 of 40 starts of H2* on the clean face broke up, so it may split as it lands. Its state is only the lowest that stayed whole."]}, "run_times": ["a search for a fragment's layers with the learned potential PET-MAD (244 atoms): 8,285 s on 16 vCPUs (AMD EPYC).", "anneals by molecular dynamics, and relaxations with a learned potential, and not DFT (164 atoms): 132 s on one shared H100.", "relaxations with a learned potential, and not DFT, 2 runs (164 to 166 atoms): 1 to 2 s each on one shared H100.", "rev-vdW-DF2 relaxation of a slab in our DFT code, 10 runs (164 to 166 atoms): 325 to 1,259 s each on 16 vCPUs (AMD EPYC, Intel Xeon).", "a run of our DFT code that needed more memory, 2 runs (164 to 166 atoms): 347 to 452 s each on 16 vCPUs (AMD EPYC, Intel Xeon).", "rev-vdW-DF2 single point on a slab in our DFT code, with a search for lower electronic states, 2 runs (164 to 166 atoms): 299 to 449 s each on 32 vCPUs (AMD EPYC).", "a search for a fragment's poses with the learned potential PET-MAD (102 atoms): 205 s on 16 vCPUs (AMD EPYC).", "a search for a fragment's poses among spectators with the learned potential PET-MAD (166 atoms): 1,167 s on 16 vCPUs (AMD EPYC).", "rev-vdW-DF2 single point on a slab in our DFT code, with a search for lower electronic states, 4 runs (164 to 166 atoms): 187 to 1,869 s each on 16 vCPUs (AMD EPYC, Intel Xeon).", "r²SCAN+rVV10 single point on a slab in our DFT code, with a search for lower electronic states, 4 runs (164 to 166 atoms): 360 to 633 s each on 16 vCPUs (AMD EPYC, Intel Xeon).", "optB88-vdW single point on a slab in our DFT code, with a search for lower electronic states, 4 runs (164 to 166 atoms): 128 to 311 s each on 16 vCPUs (AMD EPYC, Intel Xeon).", "RPBE single point on a slab in our DFT code, with a search for lower electronic states, 4 runs (164 to 166 atoms): 91 to 348 s each on 16 vCPUs (AMD EPYC, Intel Xeon).", "rev-vdW-DF2 force constants of an adsorbate by finite differences in our DFT code (166 atoms): 381 s on 16 vCPUs (AMD EPYC).", "rev-vdW-DF2 relaxation with a molecule's height held in our DFT code, with the learned potential PET-MAD choosing the steps, 2 runs (166 atoms): 490 to 513 s each on 16 vCPUs (Intel Xeon)."]}